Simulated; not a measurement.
{"formula": "NaUCl6", "space_group": "C2/m", "property": "refractive index and optical absorption", "method": {"name": "r²SCAN+rVV10 by independent particles, moved to HSE06's gap, without excitons, local fields, phonons or spin–orbit coupling", "program": "dft", "known_error": "We have no test on magnets, and in our tests on 54 other crystals with direct gaps over 1.2 eV, it missed the refractive index measured below the gap by 3% on average."}, "notes": ["Spin–orbit coupling, which is left out, splits a partly filled f shell, and may change the gap and this spectrum markedly.", "The onsets share the error of HSE06's gap. We have no test on such magnets, and in our tests on four magnetic dioxides of actinides HSE06 missed the measured gap by 0.3 eV on average.", "Coordinates of k are in the reciprocal axes of the conventional cell.", "The remaining notes are on the crystal's structure and ground state.", "A partly filled 5f shell has several states in r²SCAN, and a calculation can end in one that is up to 0.1 eV per atom above the lowest, with another gap and another ranking of the magnetic orders. In our tests against measurement, r²SCAN bound uranium's fluorides and chlorides too strongly, by 0.06 to 0.24 eV per atom, and most at its highest valences.", "The ground state's moments on uranium are the spins alone, without the orbital moments that spin–orbit coupling brings. The real moments on uranium, and their order, may be quite different, or they may vanish.", "r²SCAN puts the filled 5f levels of uranium too high and the empty ones too low, so the real gap may be much wider than r²SCAN's, as it was by 1.5 to 2 eV in our tests of three dioxides.", "With spin–orbit coupling a gap in r²SCAN+rVV10 is usually too narrow, so it needn't be nearer the real one than the gap without.", "r²SCAN+rVV10 can choose the wrong magnetic order, or give one to a crystal that really has none."], "caution": "Some of these results are doubtful; see the notes after them.", "structure": {"cell": {"a": 6.677, "b": 10.867, "c": 6.531, "beta": 106.51}, "sites": [["Na", "2a", 0, 0, 0], ["U", "2d", 0, 0.5, 0.5], ["Cl", "4i", 0.2483, 0, 0.7237], ["Cl", "8j", 0.2174, 0.3371, 0.7407]], "relaxed_in": "r²SCAN+rVV10", "starting_structure": "a calculated one from the Open Quantum Materials Database"}, "values": {"refractive_index_at_long_wavelengths": 1.77, "electronic_permittivity": 3.13, "refractive_index_at_589_nm": 1.81, "refractive_index_at_589_nm_by_polarisation": {"along b": 1.8, "at 28° from c": 1.81, "at 44° from a": 1.81}, "birefringence_at_long_wavelengths": 0.012, "birefringence_at_589_nm": 0.012, "abbe_number": 28, "onset_of_direct_absorption_at_1_per_μm_eV": 4.78, "onset_above_band_gap_eV": 1.08, "onset_of_direct_absorption_at_10_per_μm_eV": 4.87, "direct_absorption_at_589_nm_per_μm": 0, "efficiency_of_an_ideal_solar_cell_0.5_μm_thick_by_direct_absorption_percent": 0.1}, "ground_state": {"method": "r²SCAN+rVV10", "program": "dft", "energy_above_hull_meV_per_atom": 0, "magnetic_order": "ferromagnetic", "kind_of_order_is_decided_in_this_method": false}, "notes_on_the_results": {"notes": ["Every transition is moved up by 2.06 eV, which makes the least direct gap 3.70 eV, as in HSE06. That is also its band gap, to within 0.02 eV.", "The transition across r²SCAN+rVV10's least direct gap, at the zone-boundary point k = (0, 0, 0.5), is forbidden or nearly so: its Kane energy 2|p|²/m is under 0.01 eV. The first transition at that point whose mean Kane energy is 1 eV or more lies 2.93 eV higher.", "Direct absorption that is under 1 per μm, but can still matter in a thick piece, begins at the least direct gap of 3.70 eV.", "Some polarisation reaches 1 per μm at 4.75 eV, and at 4.83 eV all of them do, a spread of 0.08 eV. The first polarisation lies along b and the last nearly perpendicular to the ab plane, 90° apart.", "Up to 11 eV, the mean ε₂, smoothed by 0.1 eV, has peaks of 3.8 at 5.2 eV, 3.2 at 7.2 eV and 3.7 at 9.2 eV.", "The shift exceeds the gap that it corrects, so the strength of the absorption near the edge is uncertain. Where that absorption is strong, the index is uncertain too, even at long wavelengths. In a magnet one shift for all transitions is crude, and those within an ion's own shell, which colour many such crystals, are missing. Local fields would lower the index and the absorption most for light polarised perpendicular to its layers. In our tests on four layered semiconductors, that index less the one within the layers was 0.2 to 0.6 too high, so a large birefringence may be half the real one, and a small one many times too small or of the wrong sign. With uranium, spin–orbit coupling could lower the edge by anything from almost nothing to about 1.2 eV, and no value from this spectrum is corrected for that. If p, d or f levels of uranium form a band edge, spin–orbit coupling mixes them, which can brighten a weak or forbidden transition, though not one that parity forbids, and can shrink the spread between polarisations. r²SCAN+rVV10 misplaces the f levels of uranium, so the transitions from or to them are unreliable.", "The remaining notes are on the crystal's structure and ground state.", "The magnetic order is undecided, since the lowest states are too close to rank with confidence.", "The gap depends on the order: in r²SCAN+rVV10 and on the same k-points, another state, with opposed spins and no net moment, has a gap that is 0.10 eV wider."]}, "run_times": {"this_property": ["HSE06 single point with band energies, 2 runs (8 atoms, 30 k-points, bands at 4 k-points, spin-polarised): 2.0 to 2.1 min each on 16 vCPUs.", "PBEsol+U single point, 2 runs (8 atoms, 18 k-points, spin-polarised): 6 to 11 s each on 4 vCPUs (AMD EPYC).", "PBEsol+U search for the lowest filling of the orbitals (8 atoms, 18 k-points, spin-polarised, light settings): 67 s on 4 vCPUs (Intel Xeon 6975P-C).", "r²SCAN+rVV10 single point with independent-particle optics, 2 runs (8 atoms, 192 k-points, spin-polarised): 31 s (1 k-point for the optics, 28 empty bands) and 84 s (53 empty bands, k·p interpolation between the k-points) on 16 vCPUs (AMD EPYC).", "Together these used 1.7 vCPU-hours."]}}